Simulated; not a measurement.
{"formula": "Ga2V4O9", "space_group": "C2/c", "property": "band gap and magnetic moments under pressure", "method": {"name": "r²SCAN+U (U = 1 eV on V), from cells of slightly less and more volume with the shape and atoms relaxed, at 0 K", "program": "dft", "known_error": "In our tests of r²SCAN on nine mostly stiff crystals without moments, the gap's dE/d ln V was on average 1.0 eV from the measured one and its dE/dP 7 meV per GPa, though a soft crystal's error per GPa can be many times that, and those tests say nothing of a magnet's slopes."}, "notes": ["The remaining notes are on the crystal's structure and ground state.", "In our tests on oxides, the gap in r²SCAN with a U missed measured ones by 0.5 eV on average, and was about as often too wide as too narrow.", "r²SCAN+U can choose the wrong magnetic order, or give one to a crystal that really has none.", "With a U, an order of the d orbitals can distort a crystal far more than it really does."], "caution": "Some of these results are doubtful; see the notes after them.", "values": {"gap_slope_with_pressure_meV_per_GPa": -5.4, "gap_slope_with_log_volume_eV": 1.22, "least_direct_gap_slope_with_log_volume_eV": 1.1, "log_moment_slope_with_log_volume": 0.22, "hydrostatic_bulk_modulus_GPa": 226}, "structure": {"cell": {"a": 8.75, "b": 5.021, "c": 13.68, "beta": 90.66}, "sites": [["Ga", "8f", 0.0005, 0.0048, 0.1468], ["V", "8f", 0.1652, 0.4918, 0.8135], ["V", "8f", 0.1646, 0.4995, 0.517], ["O", "4e", 0, 0.3004, 0.25], ["O", "8f", 0.0105, 0.3384, 0.9156], ["O", "8f", 0.1514, 0.1473, 0.7529], ["O", "8f", 0.1656, 0.2014, 0.4157], ["O", "8f", 0.179, 0.1506, 0.0842]], "relaxed_in": "r²SCAN+U (U = 1 eV on V)", "starting_structure": "a calculated one from the Alexandria database"}, "ground_state": {"method": "r²SCAN+U", "program": "dft", "energy_above_hull_meV_per_atom": 34, "band_gap_eV": 0.99, "magnetic_order": "antiferromagnetic"}, "notes_on_the_results": {"notes": ["With 2% less and more volume (steps of 0.02 in ln V), and the shape and atoms relaxed, in the same magnetic order, the pressure changes by +4.71 and −4.33 GPa, which is a bulk modulus of 226 GPa. Each 1% of volume changes a by 0.34%, b by 0.27% and c by 0.38%, and the angles too.", "The r²SCAN+U gap changes by −24 meV when squeezed and by +25 meV when stretched, so dE/d ln V is 1.22 eV and dE/dP is −5.4 meV per GPa.", "The least direct gap changes by −21 meV when squeezed and by +22 meV when stretched, so its dE/d ln V is 1.10 eV and its dE/dP is −4.8 meV per GPa.", "The integral of the spin density's size, which is 0.54 μB per atom, changes by −0.43% when squeezed and by +0.43% when stretched, so d ln m/d ln V is 0.22.", "Its elastic constants didn't settle whether the structure is mechanically stable, and these results are for it with its symmetry kept.", "The remaining notes are on the crystal's structure and ground state.", "The crystal's relaxation began in space group P-3c1 with 30 atoms in the primitive cell, and didn't keep that symmetry.", "Against the structure on which the magnetic orders were first compared, the lowest one's relaxation shifts atoms by up to 0.05 Å."]}, "run_times": {"this_property": ["r²SCAN+U relaxation in a fixed cell, 7 runs (60 atoms, 60 k-points, spin-polarised): from 1.7 min (2 steps) to 3.4 min (7 steps) on 16 vCPUs (AMD EPYC), summing to 20 min.", "r²SCAN+U single point with band energies, 3 runs (60 atoms, 60 k-points, bands at 36 k-points, spin-polarised): 82 s to 1.9 min each on 16 vCPUs (AMD EPYC), summing to 5.0 min.", "Together these used 6.7 vCPU-hours."]}}